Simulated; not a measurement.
{"series": "Selective deposition: each precursor on a layer of BuSH [butanethiol] on bare Ta(110)", "what_changes": "the precursor", "about": "These values are gathered from the members' own records, and the series may have further members that aren't given here. A pair of members is compared in the methods that have both. The methods disagree on it if two put it in opposite orders, each by more than any stated margin, and it's otherwise too close to tell if one is within that margin. Signs are counted likewise. A percentage is null where the mean size is within the margin. Agreement between methods doesn't show that they're right.", "quantities": [{"quantity": "the whole precursor's adsorption energy on the full layer, in eV", "methods_and_checks": ["Plane-wave PAW DFT on slabs in the DFT code. Learned potentials proposed the structures, r²SCAN+rVV10 converged them, and any other method is a single point on those. Energies have no zero-point terms. Each member has the fastest of its searched reactions, by transition-state theory at 250 °C and 10 Pa, so the sort can change along the series. A product can fall back until its by-product leaves, or until a further step uses it up, which is assumed to take a second. An H atom that splits off an arriving molecule on a metal is assumed not to return. The layer is one packing in a small periodic cell, on an ideal slab, and a missing molecule repeats in every cell. A real layer has a range of gaps, and boundaries and dirt, and can spread aside to make room. A co-reactant can also change it, as by hydrolysing a silane's remaining ligands. So these numbers don't say whether a real film grows. No barrier in a layer has been checked against a measurement. Forty cases on layers were searched again, from another seed and with twice the effort. In r²SCAN+rVV10, 76 bound states moved by 0.06 eV on average (5% of the binding), and three were lower by 0.2 to 0.9 eV. 126 reactions' tops moved by 0.15 eV (13% of their mean distance from the gas's level): 12 were lower by 0.2 to 1.3 eV, and 14 higher by 0.2 to 1.0. So the fastest rate at 250 °C moved over a hundredfold on 17 of 75 faces. Both searches share their potentials and their rules for sites, and can miss the same path. These are calculated steps on ideal slabs, and no forecast of whether or where a film grows, even where the methods agree. A rule that we built on such steps called 22 of 50 published cases of selective deposition rightly (44%), where always saying “no selectivity” gets 25."], "members": [{"member": "Hf(NMe₂)₄ [tetrakis(dimethylamido)hafnium]", "r²SCAN+rVV10": -0.65, "rev-vdW-DF2": -0.52, "optB88-vdW": -0.81}, {"member": "HfCl₄ [hafnium tetrachloride]", "r²SCAN+rVV10": -0.41, "rev-vdW-DF2": -0.37, "optB88-vdW": -0.55}, {"member": "MoCl₅ [molybdenum pentachloride]", "note": "It binds more strongly beyond a barrier to its entry. It's held by a transfer of charge, with no bond, and so this depends on its coverage.", "r²SCAN+rVV10": -2.05, "rev-vdW-DF2": -1.66, "optB88-vdW": -1.91}, {"member": "Ru(EtCp)₂ [bis(ethylcyclopentadienyl)ruthenium]", "r²SCAN+rVV10": -0.68, "rev-vdW-DF2": -0.61, "optB88-vdW": -0.91}], "agreement": {"margin": 0.1, "all methods": {"on_each_member's_sign": {"agree": 4, "disagree": 0}, "on_each_pair's_order": {"agree": 5, "disagree": 0, "too_close_to_tell": 1}}, "rev-vdW-DF2 against r²SCAN+rVV10": {"on_each_member's_sign": {"agree": 4, "disagree": 0}, "on_each_pair's_order": {"agree": 5, "disagree": 0, "too_close_to_tell": 1}, "mean_difference": 0.157, "mean_absolute_difference_as_percent_of_the_mean_size": 16.6, "mean_absolute_difference_in_changes_between_members_as_percent_of_their_mean_size": 22.4}, "optB88-vdW against r²SCAN+rVV10": {"on_each_member's_sign": {"agree": 4, "disagree": 0}, "on_each_pair's_order": {"agree": 5, "disagree": 0, "too_close_to_tell": 1}, "mean_difference": -0.0975, "mean_absolute_difference_as_percent_of_the_mean_size": 17.7, "mean_absolute_difference_in_changes_between_members_as_percent_of_their_mean_size": 22.8}}}, {"quantity": "the energy of the fastest reaction's top on the full layer, from the reactants, in eV", "methods_and_checks": ["Plane-wave PAW DFT on slabs in the DFT code. Learned potentials proposed the structures, r²SCAN+rVV10 converged them, and any other method is a single point on those. Energies have no zero-point terms. Each member has the fastest of its searched reactions, by transition-state theory at 250 °C and 10 Pa, so the sort can change along the series. A product can fall back until its by-product leaves, or until a further step uses it up, which is assumed to take a second. An H atom that splits off an arriving molecule on a metal is assumed not to return. The layer is one packing in a small periodic cell, on an ideal slab, and a missing molecule repeats in every cell. A real layer has a range of gaps, and boundaries and dirt, and can spread aside to make room. A co-reactant can also change it, as by hydrolysing a silane's remaining ligands. So these numbers don't say whether a real film grows. No barrier in a layer has been checked against a measurement. Forty cases on layers were searched again, from another seed and with twice the effort. In r²SCAN+rVV10, 76 bound states moved by 0.06 eV on average (5% of the binding), and three were lower by 0.2 to 0.9 eV. 126 reactions' tops moved by 0.15 eV (13% of their mean distance from the gas's level): 12 were lower by 0.2 to 1.3 eV, and 14 higher by 0.2 to 1.0. So the fastest rate at 250 °C moved over a hundredfold on 17 of 75 faces. Both searches share their potentials and their rules for sites, and can miss the same path. These are calculated steps on ideal slabs, and no forecast of whether or where a film grows, even where the methods agree. A rule that we built on such steps called 22 of 50 published cases of selective deposition rightly (44%), where always saying “no selectivity” gets 25."], "members": [{"member": "Hf(NMe₂)₄ [tetrakis(dimethylamido)hafnium]", "note": "Hf(NMe₂)₄ → C₈H₂₃HfN₄* + H*, by C–H scission. Its top is a constrained structure, and no saddle.", "r²SCAN+rVV10": 4.51, "rev-vdW-DF2": 4.98, "optB88-vdW": 4.69}, {"member": "HfCl₄ [hafnium tetrachloride]", "note": "[C₄H₉S]* + HfCl₄ → Cl* + [C₄H₉S]HfCl₃, where the inhibitor's group is in square brackets. Its top is a constrained structure, and no saddle.", "r²SCAN+rVV10": 0.76, "rev-vdW-DF2": 1.2, "optB88-vdW": 1.21}, {"member": "MoCl₅ [molybdenum pentachloride]", "note": "MoCl₅ → MoCl₄* + Cl*. Its top is a constrained structure, and no saddle. Somewhere on its path inhibitors have moved across the face, with no barrier calculated for that. Somewhere on its path other bonds changed too, or an inhibitor was pushed up.", "r²SCAN+rVV10": -0.34, "rev-vdW-DF2": 0.37, "optB88-vdW": 0.03}, {"member": "Ru(EtCp)₂ [bis(ethylcyclopentadienyl)ruthenium]", "note": "Ru(EtCp)₂ → C₁₄H₁₇Ru* + H*, by C–H scission. Its top is a constrained structure, and no saddle. Somewhere on its path inhibitors have moved across the face, with no barrier calculated for that.", "r²SCAN+rVV10": 3.74, "rev-vdW-DF2": 4.2, "optB88-vdW": 4.01}], "agreement": {"margin": 0.1, "all methods": {"on_each_member's_sign": {"agree": 3, "disagree": 1}, "on_each_pair's_order": {"agree": 6, "disagree": 0}}, "rev-vdW-DF2 against r²SCAN+rVV10": {"on_each_member's_sign": {"agree": 3, "disagree": 1}, "on_each_pair's_order": {"agree": 6, "disagree": 0}, "mean_difference": 0.52, "mean_absolute_difference_as_percent_of_the_mean_size": 22.2, "mean_absolute_difference_in_changes_between_members_as_percent_of_their_mean_size": 4.7}, "optB88-vdW against r²SCAN+rVV10": {"on_each_member's_sign": {"agree": 3, "disagree": 0, "too_close_to_tell": 1}, "on_each_pair's_order": {"agree": 6, "disagree": 0}, "mean_difference": 0.318, "mean_absolute_difference_as_percent_of_the_mean_size": 13.6, "mean_absolute_difference_in_changes_between_members_as_percent_of_their_mean_size": 5.2}}}, {"quantity": "the whole precursor's adsorption energy on the layer with one molecule missing, in eV", "methods_and_checks": ["Plane-wave PAW DFT on slabs in the DFT code. Learned potentials proposed the structures, r²SCAN+rVV10 converged them, and any other method is a single point on those. Energies have no zero-point terms. Each member has the fastest of its searched reactions, by transition-state theory at 250 °C and 10 Pa, so the sort can change along the series. A product can fall back until its by-product leaves, or until a further step uses it up, which is assumed to take a second. An H atom that splits off an arriving molecule on a metal is assumed not to return. The layer is one packing in a small periodic cell, on an ideal slab, and a missing molecule repeats in every cell. A real layer has a range of gaps, and boundaries and dirt, and can spread aside to make room. A co-reactant can also change it, as by hydrolysing a silane's remaining ligands. So these numbers don't say whether a real film grows. No barrier in a layer has been checked against a measurement. Forty cases on layers were searched again, from another seed and with twice the effort. In r²SCAN+rVV10, 76 bound states moved by 0.06 eV on average (5% of the binding), and three were lower by 0.2 to 0.9 eV. 126 reactions' tops moved by 0.15 eV (13% of their mean distance from the gas's level): 12 were lower by 0.2 to 1.3 eV, and 14 higher by 0.2 to 1.0. So the fastest rate at 250 °C moved over a hundredfold on 17 of 75 faces. Both searches share their potentials and their rules for sites, and can miss the same path. These are calculated steps on ideal slabs, and no forecast of whether or where a film grows, even where the methods agree. A rule that we built on such steps called 22 of 50 published cases of selective deposition rightly (44%), where always saying “no selectivity” gets 25."], "members": [{"member": "Hf(NMe₂)₄ [tetrakis(dimethylamido)hafnium]", "r²SCAN+rVV10": -0.65, "rev-vdW-DF2": -0.57, "optB88-vdW": -0.88}, {"member": "HfCl₄ [hafnium tetrachloride]", "r²SCAN+rVV10": -0.4, "rev-vdW-DF2": -0.37, "optB88-vdW": -0.55}, {"member": "MoCl₅ [molybdenum pentachloride]", "note": "It binds more strongly beyond a barrier to its entry. It's held by a transfer of charge, with no bond, and so this depends on its coverage.", "r²SCAN+rVV10": -2.31, "rev-vdW-DF2": -1.91, "optB88-vdW": -2.25}, {"member": "Ru(EtCp)₂ [bis(ethylcyclopentadienyl)ruthenium]", "r²SCAN+rVV10": -0.65, "rev-vdW-DF2": -0.6, "optB88-vdW": -0.89}], "agreement": {"margin": 0.1, "all methods": {"on_each_member's_sign": {"agree": 4, "disagree": 0}, "on_each_pair's_order": {"agree": 5, "disagree": 0, "too_close_to_tell": 1}}, "rev-vdW-DF2 against r²SCAN+rVV10": {"on_each_member's_sign": {"agree": 4, "disagree": 0}, "on_each_pair's_order": {"agree": 5, "disagree": 0, "too_close_to_tell": 1}, "mean_difference": 0.14, "mean_absolute_difference_as_percent_of_the_mean_size": 14.0, "mean_absolute_difference_in_changes_between_members_as_percent_of_their_mean_size": 19.9}, "optB88-vdW against r²SCAN+rVV10": {"on_each_member's_sign": {"agree": 4, "disagree": 0}, "on_each_pair's_order": {"agree": 5, "disagree": 0, "too_close_to_tell": 1}, "mean_difference": -0.14, "mean_absolute_difference_as_percent_of_the_mean_size": 17.0, "mean_absolute_difference_in_changes_between_members_as_percent_of_their_mean_size": 17.1}}}, {"quantity": "the energy of the fastest reaction's top on the layer with one molecule missing, from the reactants, in eV", "methods_and_checks": ["Plane-wave PAW DFT on slabs in the DFT code. Learned potentials proposed the structures, r²SCAN+rVV10 converged them, and any other method is a single point on those. Energies have no zero-point terms. Each member has the fastest of its searched reactions, by transition-state theory at 250 °C and 10 Pa, so the sort can change along the series. A product can fall back until its by-product leaves, or until a further step uses it up, which is assumed to take a second. An H atom that splits off an arriving molecule on a metal is assumed not to return. The layer is one packing in a small periodic cell, on an ideal slab, and a missing molecule repeats in every cell. A real layer has a range of gaps, and boundaries and dirt, and can spread aside to make room. A co-reactant can also change it, as by hydrolysing a silane's remaining ligands. So these numbers don't say whether a real film grows. No barrier in a layer has been checked against a measurement. Forty cases on layers were searched again, from another seed and with twice the effort. In r²SCAN+rVV10, 76 bound states moved by 0.06 eV on average (5% of the binding), and three were lower by 0.2 to 0.9 eV. 126 reactions' tops moved by 0.15 eV (13% of their mean distance from the gas's level): 12 were lower by 0.2 to 1.3 eV, and 14 higher by 0.2 to 1.0. So the fastest rate at 250 °C moved over a hundredfold on 17 of 75 faces. Both searches share their potentials and their rules for sites, and can miss the same path. These are calculated steps on ideal slabs, and no forecast of whether or where a film grows, even where the methods agree. A rule that we built on such steps called 22 of 50 published cases of selective deposition rightly (44%), where always saying “no selectivity” gets 25."], "members": [{"member": "Hf(NMe₂)₄ [tetrakis(dimethylamido)hafnium]", "note": "Hf(NMe₂)₄ → C₈H₂₃HfN₄* + H*, by C–H scission. Its product has a HfC₈H₂₃N₄ with no bond to the face or the layer. Whether that would stay wasn't calculated.", "r²SCAN+rVV10": 2.12, "rev-vdW-DF2": 2.4, "optB88-vdW": 1.96}, {"member": "HfCl₄ [hafnium tetrachloride]", "note": "HfCl₄ → HfCl₃* + Cl*. Its top is a constrained structure, and no saddle. Somewhere on its path inhibitors have moved across the face, with no barrier calculated for that.", "r²SCAN+rVV10": 0.45, "rev-vdW-DF2": 0.51, "optB88-vdW": 0.15}, {"member": "MoCl₅ [molybdenum pentachloride]", "note": "MoCl₅ → MoCl₅*, between the inhibitors. Its top is a constrained structure, and no saddle. Somewhere on its path inhibitors have moved across the face, with no barrier calculated for that.", "r²SCAN+rVV10": -1.78, "rev-vdW-DF2": -1.36, "optB88-vdW": -1.77}, {"member": "Ru(EtCp)₂ [bis(ethylcyclopentadienyl)ruthenium]", "note": "Ru(EtCp)₂ → C₁₄H₁₇Ru* + H*, by C–H scission.", "r²SCAN+rVV10": 1.08, "rev-vdW-DF2": 1.27, "optB88-vdW": 0.96}], "agreement": {"margin": 0.1, "all methods": {"on_each_member's_sign": {"agree": 4, "disagree": 0}, "on_each_pair's_order": {"agree": 6, "disagree": 0}}, "rev-vdW-DF2 against r²SCAN+rVV10": {"on_each_member's_sign": {"agree": 4, "disagree": 0}, "on_each_pair's_order": {"agree": 6, "disagree": 0}, "mean_difference": 0.237, "mean_absolute_difference_as_percent_of_the_mean_size": 17.5, "mean_absolute_difference_in_changes_between_members_as_percent_of_their_mean_size": 9.5}, "optB88-vdW against r²SCAN+rVV10": {"on_each_member's_sign": {"agree": 4, "disagree": 0}, "on_each_pair's_order": {"agree": 6, "disagree": 0}, "mean_difference": -0.143, "mean_absolute_difference_as_percent_of_the_mean_size": 10.9, "mean_absolute_difference_in_changes_between_members_as_percent_of_their_mean_size": 7.9}}}]}